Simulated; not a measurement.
{"formula": "CsHF", "space_group": "I4/mmm", "property": "relaxed structure and formation energy", "method": {"name": "r²SCAN+rVV10", "program": "dft", "known_error": "On layered crystals in our tests, it missed measured formation enthalpies by 0.08 eV per atom and volumes by 1.9% on average; but in 131 F-rich crystals, r²SCAN+rVV10, mostly without a U, made every volume smaller than the measured one, by 6% on average. Its competing phases and elements may have used any of our builds. Put on one zero, their energies agreed within 0.13 meV per atom in nine of ten, but about one magnetic run in fifty ended in another state."}, "notes": ["A learned potential took the relaxation's first steps, and DFT finished it. No distortion of lower symmetry was looked for, except any that an order of spins or orbitals brings, so the crystal may be unstable against one.", "The hull is built from a list of measured and predicted phases of these elements, in the same method. Most of those were relaxed by a learned potential and then loosely by DFT, which in a few left the potential's cell as it was.", "The formation energy leaves out zero-point energy, which matters with so much hydrogen.", "The formation energy is relative to bcc Cs, H₂ molecules and F₂ molecules.", "The gap in r²SCAN+rVV10 is typically 20 to 30% too narrow, by our tests."], "structure": {"cell": {"a": 4.115, "c": 15.642}, "sites": [["Cs", "4e", 0, 0, 0.1487], ["H", "4e", 0, 0, 0.4758], ["F", "4e", 0, 0, 0.3309]], "relaxed_in": "r²SCAN+rVV10", "before_relaxation": {"source": "a calculated one from the Alexandria database", "space_group": "C2/m", "cell": {"a": 5.947, "b": 5.948, "c": 8.812, "beta": 108.6}, "sites": [["Cs", "4i", 0.1604, 0, 0.3109], ["H", "4i", 0.4759, 0, 0.9545], ["F", "4i", 0.3271, 0, 0.6631]]}}, "values": {"formation_energy_eV_per_atom": -1.911, "energy_above_hull_meV_per_atom": 36, "cohesive_energy_eV_per_atom": 3.24, "band_gap_eV": 6.07, "gap_is_direct": true, "least_direct_gap_eV": 6.07, "density_g_per_cm3": 3.83, "volume_Å3_per_atom": 22.07, "magnetic_order": "none", "dimensions_of_bonding": 2, "is_polar": false, "nearest_neighbours_Å": {"H–H": 0.76, "H–F": 2.27, "Cs–F": 2.85}, "neighbours": {"Cs": "5 F (1 at 2.85 and 4 at 2.93 Å) and 4 H at 3.50 Å", "H": "1 H at 0.76 Å and 4 Cs at 3.50 Å", "F": "1 H at 2.27 Å and 5 Cs (1 at 2.85 and 4 at 2.93 Å)"}, "lowest_mixture_of_other_formulas": [{"formula": "CsF", "space_group": "Fm-3m", "share_of_atoms": 0.667, "formation_energy_eV_per_atom": -2.919, "structure_is_from": "the Materials Project"}, {"formula": "H2", "space_group": "I4/mmm", "share_of_atoms": 0.333, "formation_energy_eV_per_atom": -0.004, "structure_is_from": "the Materials Project"}], "energy_above_that_mixture_meV_per_atom": 36}, "notes_on_the_results": {"notes": ["The crystal's relaxation began in space group C2/m with 6 atoms in the primitive cell, and ended within 0.03 Å of the higher symmetry of space group I4/mmm.", "The strongest bonds, judged by their lengths, form layers and separate H₂ groups, and the shortest contact between those is H–F at 2.27 Å.", "Another structure of this formula, one from Alexandria in space group C2/m, is level with the crystal, and has nearly the same volume.", "No moments survive from a start with parallel spins.", "The band gap is direct, at the zone-boundary point k = (0.5, 0.5, 0). Here k is in the reciprocal axes of the conventional cell."]}, "run_times": {"relaxation_and_ground_state": ["The learned potential PET-MAD, first guess at the structure, which DFT may not use (6 atoms): 15 s on 4 vCPUs (AMD EPYC).", "r²SCAN+rVV10 single point (6 atoms, 72 k-points, spin-polarised): 11 s on 4 vCPUs (Intel Xeon).", "r²SCAN+rVV10 relaxation (6 atoms, 72 k-points, 10 steps): 22 s on 4 vCPUs (Intel Xeon).", "r²SCAN+rVV10 relaxation (6 atoms, 405 k-points, 2 steps): 10 s on 16 vCPUs (Intel Xeon).", "r²SCAN+rVV10 single point with band energies, 2 runs (6 atoms, 75 k-points): 8 s (bands at 12 k-points) and 13 s (bands at 116 k-points) on 4 vCPUs (Intel Xeon).", "Together these used 7.3 vCPU-minutes."]}}